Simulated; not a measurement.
{"property": "adsorption energy", "adsorbate": "H", "adsorbate_name": "hydrogen atom", "adsorbate_formula": "H", "surface": "graphite(0001)", "series": ["Adsorption of single atoms on graphite(0001), changing the element", "Adsorption of H on layered materials, changing the material"], "definition": "The energy of the slab with one adsorbate, less those of the relaxed clean slab and the free adsorbate, so that a negative one means binding. It has no zero-point, thermal or spin–orbit term.", "method": "Plane-wave PAW DFT, with a dipole correction and Gaussian smearing of 0.2 eV, extrapolated to none. r²SCAN+rVV10 relaxed the slabs at a cutoff of 570 eV with a shifted 3×3 mesh. rev-vdW-DF2 and RPBE-D3 are self-consistent single points on those structures, at 510 eV. D3 is the dftd3 library's, with zero damping for RPBE. The free adsorbate is in a box, at Γ with 0.01 eV of smearing. The DFT code's cutoffs are the middle of a smooth edge, and its single points have its search for lower electronic states. Its runs with the adsorbate are spin-polarised, with a free moment.", "slab": "The slab was cut from the bulk crystal, with 3 sheets. The lowest 2 are held. Its cell has 150 C, and one adsorbate on one side, which is 0.77 per nm².", "search": "The learned potential PET-MAD with D3 and another learned potential proposed poses from 128 starts and 8 further moves. DFT took a few steps in 3 trials, and went on to relax 2. The search didn't look for reactions with the surface or for sites beneath it, which may lie lower. Starts were put in contact, so a barrier may lie between the gas and a structure here.", "known_errors": "Against 9 measured energies of hydrocarbons, N₂ and CO on graphite or graphene, r²SCAN+rVV10 passed our check. It missed them by 0.01 eV on average (3% of their mean), and changes between like cases by 0.02 eV (7%). The other methods' errors in the energies were 6% in rev-vdW-DF2 and 6% in RPBE-D3. None of those adsorbates was a radical or a reactive fragment, so this case counts as unchecked. In 76 adsorptions of molecules on silicon and, less often, its oxide and nitride, mostly weak ones, the mean differences from our values corrected to CCSD(T) were 8% (0.05 eV) for r²SCAN+rVV10, 10% for rev-vdW-DF2, 12% for ωB97M-V, 15% for RPBE-D3 and 17% for HSE06-D3. In 70 random cases, two searches that were at least as thorough as this one differed by over 0.05 eV in five (by up to 1.2 eV, or about 50%), and in a sixth only one of them found a minimum with the molecule whole. So a lower structure is missed in a few per cent or more. In 25 cases, 1.3 to 2 times the area moved the energy by 0.02 eV on average (1%), and 0.19 at most. In 27 cases on nine crystalline faces, a slab half as thick again moved it by 0.01 eV on average (1%) and 0.08 at most, but on rutile TiO₂(110) the thickness moved it by up to 0.3 eV (12%).", "adsorption_energy_eV": {"r²SCAN+rVV10": -0.84, "rev-vdW-DF2": -0.95, "RPBE-D3": -0.8}, "agreement": "The 3 functionals agree on the sign. They span 0.15 eV, or 18% of r²SCAN+rVV10's value.", "the_same_from_half_of_H2_eV": {"r²SCAN+rVV10": 1.49, "rev-vdW-DF2": 1.48, "RPBE-D3": 1.49}, "in_r²SCAN+rVV10": {"geometry": {"about": "A bond here is a distance within 0.4 Å of the sum of two covalent radii, or 0.3 Å with H.", "binding": "It is bonded to 1 C of the surface.", "bonds_to_the_surface": {"adsorbate H to surface C (which had bonds to 3 C)": {"ang": [1.12], "bond_index_ICOBI": [0.82]}}, "height_of_its_lowest_H_over_the_outermost_C_ang": 1.58, "largest_move_in_the_slab_but_for_H_ang": {"C": 0.47}, "shortest_distance_to_its_periodic_images_ang": 12.27}, "parts_of_the_energy_eV": {"straining_the_slab": 1.02, "joining_the_two_in_those_shapes": -1.86}, "rVV10's_term_within_the_whole_eV": -0.03, "bader_charges_e": {"net_on_the_adsorbate's_atoms": 0.04, "at_its_closest_bonds_before_and_after": {"surface C (which had bonds to 3 C)": [0.0, 0.05]}}, "work_function_clean_and_covered_eV": [4.29, 4.11], "moments_muB": {"free_adsorbate": 1.0, "clean_slab": 0.0, "slab_with_the_adsorbate": 0.85, "of_which_on_the_adsorbate_by_hirshfeld": 0.05, "largest_on_an_atom_of_the_slab": {"C": 0.1}}, "vibrations": {"about": "Harmonic and unscaled. The slab is fixed. Modes against the surface are rough, and those under 100 cm⁻¹ aren't listed.", "adsorbed_per_cm": [2625, 1117, 1117], "change_of_zero_point_energy_on_adsorption_eV": 0.3}, "other_relaxed_structures": [{"binding": "No atom of it is within bonding distance of the surface, and it has no ordinary hydrogen bond.", "energy_from_the_same_zero_eV": -0.07}], "structure": {"about": "In Å, from the slab's nearest atom, with z along the outward normal.", "cell_ang": [[12.274, 0.0, 0.0], [-6.137, 10.629, 0.0], [0.0, 0.0, 24.0]], "adsorbate": ["H 0.00 0.00 1.12"], "nearest_atoms_of_the_slab": ["C 0.00 0.00 0.00", "C -1.26 0.73 -0.34", "C 0.00 -1.45 -0.35", "C 1.26 0.73 -0.35", "C -1.22 -2.13 -0.42", "C 1.22 -2.13 -0.42", "C -2.46 0.01 -0.42", "C -1.24 2.12 -0.42", "C 2.46 0.01 -0.42", "C 1.24 2.12 -0.42", "C 2.46 -1.42 -0.41", "C -2.46 -1.42 -0.41", "C 0.00 2.84 -0.41"]}}, "orbital_levels_from_the_vacuum_eV": {"about": "An empty level within 1.2 eV of the vacuum is left out.", "r²SCAN+rVV10": {"free_adsorbate": {"highest_filled": -7.98}}}, "runs_below": "They are those on the slab with its adsorbate, and any that ran out of memory. The references' had like inputs, and are left out with their warnings. The first steps were stopped after six on purpose, which the DFT code can call a failure.", "run_times": ["relaxations with a learned potential, and not DFT (151 atoms): 4 s on one shared H100.", "search for poses with the learned potential PET-MAD-S 1.6.0 and D3 (151 atoms): 762 s on 16 vCPUs (Intel Xeon).", "r²SCAN+rVV10 first steps from several poses in the DFT code (151 atoms): 987 s on 16 vCPUs (AMD EPYC).", "r²SCAN+rVV10 relaxation, 2 runs (151 atoms): 98 to 402 s each on 16 vCPUs (AMD EPYC).", "r²SCAN+rVV10 forces at displaced structures, for vibrations, in the DFT code (151 atoms): 719 s on 16 vCPUs (AMD EPYC).", "r²SCAN+rVV10 single point, 2 runs (151 atoms): 217 to 549 s each on 16 vCPUs (AMD EPYC).", "rev-vdW-DF2 and RPBE single points (151 atoms): 369 s on 16 vCPUs (AMD EPYC)."]}